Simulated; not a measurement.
{"formula": "La2HgI6", "space_group": "P-31m", "property": "spin–orbit splittings at the band edges", "method": {"name": "r²SCAN with spin–orbit coupling", "program": "dft", "known_error": "In our tests on 11 semiconductors with no atom heavier than tellurium, r²SCAN's split-off energies were typically 5% under the measured ones (in Carrier and Wei, arXiv:cond-mat/0403409), while its gaps are usually too narrow, and its spin splittings have had only one test against measurement (Sakano et al., arXiv:1205.3005)."}, "notes": ["The bands, and so the gap, were made self-consistent with spin–orbit coupling, with no atom moved.", "The crystal has an inversion, which with time reversal keeps every level twofold, so no band's spins are split.", "Coordinates of k are in the reciprocal axes of the conventional cell.", "The remaining notes are on the crystal's structure and ground state.", "The gap of a halide in r²SCAN+rVV10 is typically 25 to 35% too narrow, by our tests."], "caution": "The crystal's structure or ground state is in some doubt; see the notes after the results.", "values": {"r²SCAN_gap_without_the_coupling_eV": 1.98, "r²SCAN_gap_with_the_coupling_eV": 1.94, "valence_top_at": "A", "conduction_bottom_at": "near k = (0.67, −0.33, 0.08)", "valence_spin_splitting_meV": 0, "valence_spin_splitting_coefficient_α_eV_Å": 0, "conduction_spin_splitting_meV": 0, "conduction_spin_splitting_coefficient_α_eV_Å": 0}, "structure": {"cell": {"a": 8.176, "c": 7.599}, "sites": [["La", "2c", "1/3", "2/3", 0], ["Hg", "1b", 0, 0, 0.5], ["I", "6k", 0.3786, 0, 0.2468]], "relaxed_in": "r²SCAN+rVV10", "starting_structure": "a calculated one from the Alexandria database"}, "ground_state": {"method": "r²SCAN+rVV10", "program": "dft", "energy_above_hull_meV_per_atom": 137, "magnetic_order": "none"}, "notes_on_the_results": {"notes": ["Without the coupling, neither edge is a threefold level that lies clear of the other bands, so no split-off energy is given.", "The remaining notes are on the crystal's structure and ground state.", "The crystal's relaxation moved far from the starting structure.", "The crystal's strongest bonds, judged by their lengths, formed layers before its relaxation, and now form a three-dimensional network."]}, "run_times": {"this_property": ["r²SCAN single point, 2 runs (9 atoms): 11 s (3×3×3 k-mesh) and 22 s (96 k-points) on 4 vCPUs (Intel Xeon).", "r²SCAN single point with band energies, 3 runs (9 atoms, 3×3×3 k-mesh): from 18 s (bands at 15 k-points) to 29 s (bands at 39 k-points) on 4 vCPUs (Intel Xeon), summing to 70 s.", "r²SCAN+SOC single point with band energies (9 atoms, 3×3×3 k-mesh, with a search for the band edges over many further k-points): 14 s on 16 vCPUs (Intel Xeon).", "Together these used 11 vCPU-minutes."]}}